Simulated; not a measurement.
{"formula": "NbV2Al2", "space_group": "C2/m", "property": "magnetocrystalline anisotropy and orbital moments", "method": {"name": "r²SCAN with spin–orbit coupling, in the projected form, by second variation, summed by tetrahedra", "program": "dft", "known_error": "On 20 ferromagnetic metals in our tests, given their measured structures and orders, it had the measured easy direction for 16 and the anisotropy constant within a factor of two for 10, but another order can reverse its sign. r²SCAN has no unique form for spins that can tilt. On 60 random magnets with small cells, in the DFT code but with smearing, older PAW data and coarser k-meshes, the spin–orbit part in its multicollinear form, which we trust less, differed from the projected form's by a median of 21%, and had the other sign for 6. In the projected form, second variation came within 10% of self-consistent runs for 56 of the 58 of those that had both."}, "notes": ["The anisotropy is for 0 K, and includes the dipolar energy. We haven't tested the orbital moments against measurements."], "caution": "The crystal's structure or ground state is in some doubt; see the notes after the results.", "structure": {"cell": {"a": 9.427, "b": 3.284, "c": 6.738, "beta": 133.1}, "sites": [["Nb", "2a", 0, 0, 0], ["V", "4i", 0.3917, 0, 0.6126], ["Al", "4i", 0.1826, 0, 0.7751]], "relaxed_in": "r²SCAN", "starting_structure": "a calculated one from the Alexandria database"}, "values": {"anisotropy_constant_MJ_per_m3": 0.08, "anisotropy_energy_meV_per_magnetic_atom": 0.019, "easy_axis": "[1 0 0.35]", "hard_axis": "[0.37 0 1]", "direction_is_clear_of_the_k_point_error": true, "orbital_moments_μB": {"spins along [1 0 0.35]": {"V": -0.014}, "spins along b": {"V": -0.01}}}, "ground_state": {"method": "r²SCAN", "program": "dft", "energy_above_hull_meV_per_atom": 129, "magnetic_order": "antiferromagnetic", "kind_of_order_is_decided_in_this_method": false}, "notes_on_the_results": {"notes": ["In the calculated order, spins are opposed in all of the V–V pairs at 2.57 Å and in 1/3 at 3.28 Å. The real crystal's pattern can be another.", "Spin–orbit coupling is added to the collinear state by second variation. In r²SCAN the spin moments within atomic spheres are V ±0.63 μB.", "The easiest direction is [1 0 0.35]. Spins along b cost 0.0190 meV per magnetic atom more, and along [0.37 0 1], the hardest, 0.0227. The barrier between the first two is K = 0.080 MJ/m³, to within about 0.034 from the k-points and how they are summed.", "In meV per magnetic atom, the energy along b less that along [1 0 0.35] is made of +0.0175 from spin–orbit coupling in second variation with smearing, +0.0045 from removing the smearing and −0.0029 from the dipolar fields between the atoms (without a sample's shape). Half the change in each element's spin–orbit energy is Nb +0.0121, V +0.0050, Al +0.0002. That splits what two elements cause together equally between them, and would add up to the first part if second order were exact.", "Orbital moments are means over a site's atoms, projected on orthogonalised (Löwdin) atomic orbitals, in second variation, and positive where parallel to the atom's spin.", "The dipolar part is summed over the spin density of the run without spin–orbit coupling. It leaves out each atom's field on itself, taking an atom to be all the points that lie nearest to it. With touching spheres as the atoms, it would be −0.0028 meV per magnetic atom, in place of −0.0029.", "In its projected form, r²SCAN sees the spin density only along the direction that is being tested, so a tilt of the spins away from that direction has no exchange field.", "The finest k-mesh has 17,496 points. The directions' energies are summed on it by tetrahedra, which have no smearing but converge more slowly with the k-mesh. The density, the spin and orbital moments and the elements' shares have a Gaussian smearing of 0.1 eV. The PAW data and the cutoff, of 429 eV, are the defaults of the DFT code.", "The remaining notes are on the crystal's structure and ground state.", "The magnetic order is undecided, since the lowest states are too close to rank with confidence. Only some starts reach its moments, and DFT often gives such a metal moments that the real one lacks, so this one's may not be real."]}, "run_times": {"this_property": ["r²SCAN single point (5 atoms, 648 k-points, spin-polarised): 38 s on 4 vCPUs (Intel Xeon).", "NumPy and SciPy, dipolar sum over the spin density: 3 s on 4 vCPUs (Intel Xeon).", "r²SCAN single point with force-theorem magnetic anisotropy, continued from the converged state, 2 runs (5 atoms, 648 k-points, spin-polarised): 5.1 min (5,184-point k-mesh for the non-self-consistent bands) and 12 min (17,496-point k-mesh for the non-self-consistent bands) on 4 vCPUs (Intel Xeon).", "Together these used 73 vCPU-minutes."]}}